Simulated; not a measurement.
{"film": "amorphous silicon oxycarbide with 9% C and no H", "guest": "Pt", "charge": "0", "method": "Plane-wave PAW DFT in our DFT code, at Γ, in fixed periodic cells with one added atom of the guest. Many starts were proposed by a learned potential, and r²SCAN found every structure here, with a cutoff of 330 eV, coarse grids and a held total spin. Energies are single points at those structures, with a free spin and the program's search for lower electronic states, in r²SCAN, r²SCAN+rVV10 and PBEsol at 570 eV, and in HSE06 and DD-PBE0 at 510 eV. (The cutoffs are smooth, and the program's warnings quote their upper ends, 10% higher.) Another method may prefer another site, spin or path than r²SCAN's. DD-PBE0 is PBE0 with 1/ε∞ of exact exchange, here 0.39. A full shell with a wide gap was tested for a magnetic state only in r²SCAN. There is no spin–orbit coupling, and no thermal or zero-point term. A cell's highest filled and lowest empty Kohn–Sham levels are given where they lie at the guest, shifted for its images, which can put them outside the gap.", "cells": "The film is modelled by 5 periodic cells, with no surface, which were chosen from 12 for a low energy and a wide gap. Each was built from chosen groups, with no dangling bond, by Wooten, Winer and Weaire's bond switching on our own rough springs, at a chosen 2.3 g/cm³, so its chemistry is assumed, and a deposited film has more defects. The learned potential PET-MAD-S 1.6 then relaxed each, with or without a brief anneal, and kept whichever of 50 or more local disturbances lowered it, and r²SCAN+rVV10 relaxed it to zero stress. This record uses 3 of them.", "check_against_measurements": "This film and charge haven't been checked. In the method's main check, which it missed, singly charged ions' barriers in SiO₂ and As₂Se₃ were about a quarter too low. Six looser comparisons were from 56% too low to 31% too high, and four disputed or doubtful measurements were missed by factors of 2 to 9.", "known_errors": "Cells' barriers scatter by a median 21% of their mean. A missed chain leaves a barrier too high, and a missed site too low. Searched twice as hard from another seed, 11 barriers under 2.8 eV moved by a mean of 7% (37% at worst). Higher ones are usually too high: 11 moved by a mean of 12% (39% at worst), mostly downwards. The RPA, at r²SCAN's structures, differed from 113 full shells' barriers by a mean of 4%, and VASP's r²SCAN from 14 barriers by 1%. In cells four times as large, 9 barriers at charge +1 moved by a mean of 1.4%, and 3 other saddles weren't found again. Real films have rarer and deeper traps, and other defects, than a few small cells do.", "film_alone": {"atoms_in_a_cell": {"Si": 42, "C": 10, "O": 64}, "density_g_per_cm3": 2.38, "r²SCAN_permittivity_at_Γ_as_a_median_of_three_cells": {"static": 4.67, "optical": 2.57}, "gap_at_Γ_eV": {"r²SCAN": 5.34, "r²SCAN+rVV10": 5.29, "PBEsol": 4.69, "HSE06": 6.15, "DD-PBE0": 8.11}}, "definitions": "A cell's barrier is the highest top on the lowest chain of hops found that takes the guest from its lowest site to a site at least 10 Å away, and counts from the lowest site. The search, in r²SCAN, pulled the guest from the low sites in many directions, ran elastic bands between some of them, converged the saddles that mattered, and relaxed to both sides of each. The other methods were run only at the first site and r²SCAN's one or two highest tops, so they can miss their own highest. It's that atom's own barrier, with no field and no other defect. The charge is the whole cell's, and the barrier has no correction for its images. The film's strain energy is that of its atoms as they stand, with the guest taken away, over the untouched film. Its lasting change compares the last site with the first, each emptied and relaxed. Two of the film's atoms count as bonded up to 0.33 Å over their covalent radii's sum, unless both are Si, Ge, B or P and they share two or more N, O or C neighbours. A bond is listed as broken or made only if their distance also changes by over 0.5 Å, and a metal's contacts with metals, Si or Ge aren't listed.", "this_charge's_mean_energy_over_the_stablest_at_mid-gap_eV": {"r²SCAN": 0.0, "HSE06": 0.0}, "mean_barrier_eV": {"r²SCAN": 2.67, "r²SCAN+rVV10": 2.73, "PBEsol": 2.88, "HSE06": 2.51, "DD-PBE0": 2.47}, "methods_spread_percent_of_r²SCAN's": 15, "methods_agree_on_the_cells'_order": false, "rates": {"about": "log₁₀ of the rate a second of such a move, from each method's mean barrier, with an assumed prefactor of 10¹³ a second, no field, and the film and the charge unchanged. An error of 0.2 eV is 1.5 powers of ten at 400 °C.", "100 °C": {"r²SCAN": -23.1, "r²SCAN+rVV10": -23.9, "PBEsol": -25.9, "HSE06": -20.9, "DD-PBE0": -20.4, "r²SCAN's_slowest_and_fastest_cells": [-24.6, -21.0]}, "400 °C": {"r²SCAN": -7.0, "r²SCAN+rVV10": -7.4, "PBEsol": -8.6, "HSE06": -5.8, "DD-PBE0": -5.5, "r²SCAN's_slowest_and_fastest_cells": [-7.8, -5.9]}}, "by_cell": {"cell 1": {"search": "7 paths that a learned potential proposed, 320 pulls (43 of them drawing together atoms of the film that had lost a bond) and 9 bands met 108 sites and 39 converged saddles, in 8,887 force calls, of which the last 3,823 gained little or nothing.", "barrier_eV": {"r²SCAN": 2.78, "r²SCAN+rVV10": 2.85, "PBEsol": 2.94, "HSE06": 2.48, "DD-PBE0": 2.41}, "r²SCAN": {"lowest_site": {"film's_bonds_changed": {"broken": {"Si–C": 1}}, "neighbours_Å": "C 2.00, Si 2.21, O 2.30, O 2.46, Si 3.04", "guest's_Bader_charge_e": -0.55, "cell's_moment_μB": 0, "highest_filled_level": {"over_the_film's_valence_edge_eV": 0.9, "share_on_the_guest": 0.69}, "lowest_empty_level": {"over_the_film's_valence_edge_eV": 4.69, "share_on_the_guest": 0.35}, "film's_strain_energy_eV": 2.93, "atoms_within_3.6_Å_of_the_guest_xyz": "C -0.93 -1.52 -0.92; Si -1.07 1.70 -0.93; O 1.62 0.74 1.45; O 1.32 -1.87 0.90; Si -0.05 -2.64 0.32; Si 1.41 -0.76 2.13; O 0.02 2.01 -2.09; Si 1.62 1.63 -1.98; O 2.01 0.11 -2.34; O -0.97 2.93 0.16; O 2.38 2.06 -0.61; O 0.13 -1.02 3.10; Si 3.00 1.26 0.65; Si -0.34 -2.07 -2.59; Si -2.79 -1.61 -1.04; O -0.86 -2.97 1.68; O -2.84 1.56 1.41"}, "highest_top": {"distance_from_the_lowest_site_Å": 7.4, "film's_bonds_changed_since_then": {"made": {"Si–C": 1}}, "neighbours_Å": "O 2.09, Si 2.84", "guest's_Bader_charge_e": 0.0, "cell's_moment_μB": 0, "highest_filled_level": {"over_the_film's_valence_edge_eV": 1.72, "share_on_the_guest": 0.89}, "lowest_empty_level": {"over_the_film's_valence_edge_eV": 3.26, "share_on_the_guest": 0.67}, "film's_strain_energy_eV": 0.8, "atoms_within_3.6_Å_of_the_guest_xyz": "O -1.97 -0.43 0.57; Si -2.00 -1.44 -0.77; Si 0.03 2.09 1.92; O -1.56 1.92 1.44; O -0.84 -2.38 -1.47; O 0.26 0.82 2.94; O 1.57 2.37 1.24; Si -2.80 1.02 0.92; O -2.86 -0.51 -1.82"}, "hops": [{"top_eV": 2.22, "neighbours_at_the_top_Å": "O 2.02, Si 2.27, O 2.55, O 2.57", "next_site_eV": 1.2, "neighbours_there_Å": "O 1.92, O 2.13, Si 2.23", "guest_moves_Å": 4.5, "film's_largest_move_Å": 1.1, "lesser_sites_passed": 6}, {"top_eV": 2.78, "neighbours_at_the_top_Å": "Si 2.27, O 2.36, C 2.50, O 2.55", "next_site_eV": 1.62, "neighbours_there_Å": "C 2.04, Si 2.15, O 2.34, O 2.39, Si 2.45", "guest_moves_Å": 1.6, "film's_largest_move_Å": 1.4, "lesser_sites_passed": 1}, {"top_eV": 2.52, "neighbours_at_the_top_Å": "C 1.97, Si 2.17, O 2.31, O 2.46", "next_site_eV": 1.56, "neighbours_there_Å": "C 2.04, Si 2.19, O 2.40, O 2.42, Si 2.49", "guest_moves_Å": 2.9, "film's_largest_move_Å": 1.4, "lesser_sites_passed": 1}, {"top_eV": 2.75, "neighbours_at_the_top_Å": "O 2.25, O 2.28, Si 2.36, C 2.36, Si 2.46", "next_site_eV": 0.39, "neighbours_there_Å": "O 1.92, Si 2.23", "guest_moves_Å": 2.4, "film's_largest_move_Å": 1.3}, {"top_eV": 1.6, "neighbours_at_the_top_Å": "O 1.95, O 2.25", "next_site_eV": 0.5, "neighbours_there_Å": "O 1.89, O 2.16, Si 2.25", "guest_moves_Å": 1.3, "film's_largest_move_Å": 1.9, "lesser_sites_passed": 1}, {"top_eV": 2.78, "neighbours_at_the_top_Å": "O 2.09, Si 2.84", "next_site_eV": 1.55, "neighbours_there_Å": "C 2.10, Si 2.30, O 2.47, Si 2.53", "guest_moves_Å": 6.7, "film's_largest_move_Å": 1.2, "lesser_sites_passed": 3}], "film's_bonds_changed_at_the_end": {"made": {"Si–C": 1}}, "lasting_change_in_the_film_eV": 0.0}}, "cell 2": {"search": "4 paths that a learned potential proposed, 261 pulls (17 of them drawing together atoms of the film that had lost a bond) and 21 bands met 105 sites and 37 converged saddles, in 9,378 force calls, of which the last 3,998 gained little or nothing.", "barrier_eV": {"r²SCAN": 2.52, "r²SCAN+rVV10": 2.61, "PBEsol": 2.83, "HSE06": 2.36, "DD-PBE0": 2.28}, "r²SCAN": {"lowest_site": {"film's_bonds_changed": {"broken": {"Si–O": 3, "Si–C": 1}, "made": {"Si–O": 3}}, "neighbours_Å": "C 2.05, Si 2.23, O 2.32", "guest's_Bader_charge_e": -0.49, "cell's_moment_μB": 0, "highest_filled_level": {"over_the_film's_valence_edge_eV": 1.05, "share_on_the_guest": 0.59}, "lowest_empty_level": {"over_the_film's_valence_edge_eV": 4.18, "share_on_the_guest": 0.33}, "film's_strain_energy_eV": 2.96, "atoms_within_3.6_Å_of_the_guest_xyz": "C -0.10 -2.05 -0.04; Si -1.93 0.41 1.03; O 0.53 2.17 -0.64; Si 1.70 -2.19 0.22; Si -0.76 -2.04 -1.77; O -1.56 -0.71 -2.33; O 2.72 1.03 0.26; O 2.38 -1.40 -1.06; C -1.51 2.22 1.34; Si 2.17 2.09 -0.80; C 2.12 -1.41 1.82; Si -0.43 3.22 0.21; Si -0.79 -2.84 1.46; C -3.32 -0.21 -0.03; O 0.04 0.49 3.30; Si 2.95 0.19 1.62; Si 0.74 -0.99 3.15; O -0.52 -1.94 2.81; Si -3.01 -0.13 -1.87; O 0.55 -2.19 -2.78; O -2.52 0.04 2.57"}, "highest_top": {"distance_from_the_lowest_site_Å": 6.0, "film's_bonds_changed_since_then": {"broken": {"Si–O": 3}, "made": {"Si–O": 3, "Si–C": 1}}, "neighbours_Å": "O 1.99", "guest's_Bader_charge_e": -0.06, "cell's_moment_μB": 0, "highest_filled_level": {"over_the_film's_valence_edge_eV": 2.49, "share_on_the_guest": 0.95}, "lowest_empty_level": {"over_the_film's_valence_edge_eV": 4.07, "share_on_the_guest": 0.74}, "film's_strain_energy_eV": 0.22, "atoms_within_3.6_Å_of_the_guest_xyz": "O -1.60 1.12 -0.34; Si -1.34 2.01 -1.75; Si -3.04 0.23 -0.22; O -3.12 -0.36 1.27; O -1.68 0.88 -2.85; O -1.53 -2.44 1.91; O -0.01 2.84 -2.13; O -3.21 -0.98 -1.30"}, "hops": [{"top_eV": 2.38, "neighbours_at_the_top_Å": "C 2.12, O 2.21, Si 2.27, Si 2.28", "next_site_eV": 0.7, "neighbours_there_Å": "Si 2.10, C 2.14, C 2.25, O 2.31, Si 2.47", "guest_moves_Å": 0.7, "film's_largest_move_Å": 1.2}, {"top_eV": 1.65, "neighbours_at_the_top_Å": "C 2.04, Si 2.11, O 2.37, C 2.58, O 2.60, Si 2.81", "next_site_eV": 1.2, "neighbours_there_Å": "C 2.06, Si 2.22, O 2.27", "guest_moves_Å": 2.4, "film's_largest_move_Å": 0.9, "lesser_sites_passed": 2}, {"top_eV": 1.89, "neighbours_at_the_top_Å": "O 2.11, Si 2.39, O 2.40, Si 2.54, C 2.54, Si 2.74", "next_site_eV": 0.76, "neighbours_there_Å": "O 2.01, O 2.07", "guest_moves_Å": 1.3, "film's_largest_move_Å": 0.7}, {"top_eV": 2.52, "neighbours_at_the_top_Å": "O 1.99", "next_site_eV": 1.55, "neighbours_there_Å": "O 2.01, O 2.01", "guest_moves_Å": 3.9, "film's_largest_move_Å": 0.4, "lesser_sites_passed": 2}, {"top_eV": 2.45, "neighbours_at_the_top_Å": "O 2.03, O 2.28, Si 2.36, O 2.59", "next_site_eV": 1.69, "neighbours_there_Å": "O 2.09, O 2.13, Si 2.37, Si 2.40", "guest_moves_Å": 2.5, "film's_largest_move_Å": 0.3, "lesser_sites_passed": 1}, {"top_eV": 2.18, "neighbours_at_the_top_Å": "O 2.17, Si 2.32, O 2.44, O 2.55", "next_site_eV": 0.94, "neighbours_there_Å": "O 1.97, Si 2.22, O 2.31", "guest_moves_Å": 1.7, "film's_largest_move_Å": 1.1, "lesser_sites_passed": 1}], "film's_bonds_changed_at_the_end": {"broken": {"Si–O": 4}, "made": {"Si–O": 3, "Si–C": 1}}, "lasting_change_in_the_film_eV": -1.86}}, "cell 3": {"search": "8 paths that a learned potential proposed, 478 pulls (51 of them drawing together atoms of the film that had lost a bond) and 20 bands met 108 sites and 54 converged saddles, in 13,259 force calls, of which the last 3,869 gained little or nothing.", "barrier_eV": {"r²SCAN": 2.69, "r²SCAN+rVV10": 2.71, "PBEsol": 2.87, "HSE06": 2.68, "DD-PBE0": 2.72}, "r²SCAN": {"lowest_site": {"film's_bonds_changed": {"broken": {"Si–C": 1}}, "neighbours_Å": "C 2.06, Si 2.21, O 2.30, C 2.65, Si 2.67", "guest's_Bader_charge_e": -0.61, "cell's_moment_μB": 0, "highest_filled_level": {"over_the_film's_valence_edge_eV": 0.59, "share_on_the_guest": 0.24}, "lowest_empty_level": {"over_the_film's_valence_edge_eV": 3.98, "share_on_the_guest": 0.27}, "film's_strain_energy_eV": 2.94, "atoms_within_3.6_Å_of_the_guest_xyz": "C 0.65 1.53 -1.21; Si -1.34 -1.01 -1.44; O -1.08 -1.31 1.55; Si 2.36 0.76 -0.92; C 2.44 0.33 0.99; Si 1.86 -1.46 1.24; O -0.07 1.18 2.49; Si -2.61 -0.87 1.07; O -2.75 -0.99 -0.56; Si 0.16 3.01 -0.09; Si 1.48 1.61 2.09; O -0.82 -2.52 -1.54; O -2.66 0.63 1.60; Si -1.61 1.70 2.21; O -1.19 -0.55 -2.97; O 1.14 -1.38 2.76; C 1.20 -3.22 0.50; O 2.87 -0.50 -1.90; C -1.56 3.02 0.89; Si -0.40 -1.89 2.94"}, "highest_top": {"distance_from_the_lowest_site_Å": 6.4, "film's_bonds_changed_since_then": {"broken": {"Si–O": 1}, "made": {"Si–C": 1}}, "neighbours_Å": "O 1.96, Si 2.34, O 2.48", "guest's_Bader_charge_e": -0.13, "cell's_moment_μB": 0, "highest_filled_level": {"over_the_film's_valence_edge_eV": 1.53, "share_on_the_guest": 0.77}, "lowest_empty_level": {"over_the_film's_valence_edge_eV": 4.3, "share_on_the_guest": 0.43}, "film's_strain_energy_eV": 3.27, "atoms_within_3.6_Å_of_the_guest_xyz": "O 1.57 0.59 1.01; Si -0.38 1.03 2.07; O -1.19 -1.50 -1.57; O -1.99 1.14 1.66; Si 2.55 -0.71 1.23; O -0.01 -0.15 3.14; O 2.13 -2.28 1.08; O -3.17 -0.05 -1.05; O 1.12 -2.68 -1.74; Si -0.46 -2.99 -1.53"}, "hops": [{"top_eV": 1.79, "neighbours_at_the_top_Å": "C 2.08, O 2.20, Si 2.22, Si 2.29, C 2.63", "next_site_eV": 0.9, "neighbours_there_Å": "C 2.09, C 2.19, Si 2.24, Si 2.40", "guest_moves_Å": 2.4, "film's_largest_move_Å": 1.6, "lesser_sites_passed": 1}, {"top_eV": 2.13, "neighbours_at_the_top_Å": "C 2.09, Si 2.27, Si 2.33, O 2.53", "next_site_eV": 0.81, "neighbours_there_Å": "O 1.94, Si 2.13, C 2.28", "guest_moves_Å": 2.0, "film's_largest_move_Å": 1.3, "lesser_sites_passed": 2}, {"top_eV": 1.96, "neighbours_at_the_top_Å": "O 2.00, O 2.20, Si 2.40", "next_site_eV": 1.03, "neighbours_there_Å": "O 1.94, O 2.17, Si 2.19", "guest_moves_Å": 1.7, "film's_largest_move_Å": 1.7, "lesser_sites_passed": 3}, {"top_eV": 2.6, "neighbours_at_the_top_Å": "Si 2.17, O 2.35, O 2.36", "next_site_eV": 1.11, "neighbours_there_Å": "O 1.91, Si 2.22", "guest_moves_Å": 2.3, "film's_largest_move_Å": 1.0, "lesser_sites_passed": 1}, {"top_eV": 2.69, "neighbours_at_the_top_Å": "O 1.96, Si 2.34, O 2.48", "next_site_eV": 0.89, "neighbours_there_Å": "O 1.94, Si 2.21", "guest_moves_Å": 2.0, "film's_largest_move_Å": 1.8, "lesser_sites_passed": 1}, {"top_eV": 2.63, "neighbours_at_the_top_Å": "O 2.04, Si 2.27", "next_site_eV": 0.9, "neighbours_there_Å": "O 2.01, O 2.05, Si 2.33, Si 2.35", "guest_moves_Å": 4.0, "film's_largest_move_Å": 0.9, "lesser_sites_passed": 3}], "film's_bonds_changed_at_the_end": {"made": {"Si–C": 1}}, "lasting_change_in_the_film_eV": 0.0}}}, "run_times": ["further relaxations at one charge, in r²SCAN at the searches' cutoff, in our DFT code, 3 runs (117 atoms): 81 to 93 s each on one H100.", "a stretch of the search for hops, in r²SCAN at the searches' cutoff, in our DFT code, 6 runs (117 atoms): 359 to 1,215 s each on one H100.", "searches for saddles and their ends with a learned potential, and not DFT, 6 runs (117 atoms): 173 to 327 s each on one shared H100.", "saddles from proposed paths, in r²SCAN at the searches' cutoff, in our DFT code, 3 runs (117 atoms): 76 to 107 s each on one H100.", "bands that could complete a lower chain, in r²SCAN at the searches' cutoff, in our DFT code, 3 runs (117 atoms): 29 to 60 s each on one H100.", "single points in r²SCAN, with the search for lower states, in our DFT code, 10 runs (116 to 117 atoms): 63 to 644 s each on 8 vCPUs (AMD EPYC 9755).", "single points in r²SCAN, then r²SCAN+rVV10, then PBEsol, with the search for lower states, in our DFT code, 9 runs (117 atoms): 162 to 394 s each on 8 vCPUs (AMD EPYC 9755).", "single points in HSE06, then DD-PBE0, with the search for lower states, in our DFT code, 9 runs (117 atoms): 30 to 49 s each on one H100.", "relaxations of the film with the guest taken out, in r²SCAN at the searches' cutoff, in our DFT code, 3 runs (116 atoms): 192 to 247 s each on 4 vCPUs (AMD EPYC 9755)."]}